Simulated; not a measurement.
{"property": "XPS core-level shifts at a defect", "host": "monoclinic ZrO₂", "formula": "ZrO2", "space_group": "P2_1/c", "defect": "a vacancy of Zr", "symbol": "v_Zr(-4)", "charge": -4, "series": ["Core-level shifts of the host's atoms around native defects in monoclinic ZrO₂"], "method": "Every value is calculated by DFT, and not measured, in the plane-wave PAW program VASP 6.6.1. The cell has 144 sites, on a lattice from r²SCAN in our DFT code, with one mean-value k-point, a cutoff of 410 eV and the PAW files O and Zr_sv. The start is the lowest state of this charge in an earlier search of many sites, shapes and spins, in r²SCAN and HSE06. Its relaxation is in the meta-GGA r²SCAN, as a closed shell. That state's bonds, charges and core levels are used to choose at most three atoms, within 5.5 Å of the defect. On that structure, r²SCAN, the screened hybrid HSE06 and the GGA PBEsol give each one's binding energy as the difference of two total energies (ΔSCF), without and with a whole core hole. Its electron leaves the cell, the valence electrons relax, and the atoms and the other core electrons are held. The hole has no spin, and there is no spin–orbit coupling. Such an energy holds a constant of the PAW file, so only its shift is given, from a reference in the same supercell. Our own code aligns each cell with the perfect one by its far atoms' core levels, and takes out the potential of a charged defect's images, as Kumagai and Oba's point charges (Phys. Rev. B 89, 195205) in the crystal's calculated static permittivity. Bader charges are from critic2, with the smooth valence density summed in the whole density's basins, so they can differ from all-electron ones. The warm-ups start from neutral atoms' density, which in a charged cell draws a harmless warning from VASP's mixer (BRMIX).", "definitions": "A positive shift is to a higher binding energy. It's that between two peaks of one sample, with one Fermi level, in the limit of few defects. A defect that moves the Fermi level also moves all the peaks together, which isn't counted. A charged defect's own potential is counted, with no screening by free carriers or by a nearby defect of the other sign. The initial-state part is from the Kohn–Sham core level in the ground state, and the screening part is the rest, which is negative where the electrons screen the hole better than at the reference. The final state is the one that an SCF with a closed shell reached, and there are no satellites, widths or intensities. Few atoms lie beside a dilute defect, so a shift doesn't show that its peak could be seen. A small v is a vacancy.", "lab_check": "This method missed its lab check, whose mark was a mean miss of 25%. On 36 shifts of a host's atom with one or two known bonds changed, r²SCAN's mean miss was 0.63 eV, or 56% of the measured shifts' mean size (59% in HSE06 and 52% in PBEsol). Of the 34 that were measured at 0.3 eV or more, it gave 33 the right sign and 1 almost no shift, but it gave the smaller shift of Si–H in silicon the wrong sign. All are lines of O, C, Si, Ge or As, so no metal's line was checked, and none was measured at a lone defect in a bulk crystal. They are of the same bond at a surface, at an interface or in a film, where its strain, screening and charge differ. Our shift was too large in 13 of the 14 where our defect was charged (mostly O–H), and too small in 15 of the 22 where it was neutral. On 6 shifts between two forms of a guest, mostly in heavily doped or implanted samples, r²SCAN's mean miss was 2.55 eV (89%), with every sign right. Most of that miss is from two shifts in SiO₂ between forms of opposite charge, which it made about 2.5 times too large.", "known_error": "In our tests in r²SCAN, a cell about twice as large moved 35 shifts at 16 charged defects by a mean 0.02 eV (1.5% of their mean size) and at most 0.08, and 12 shifts at 6 neutral ones by a mean 0.04 eV (6%) and at most 0.15, at a deep defect in silicon. A cutoff of 600 eV with harder PAW files for the light elements moved 20 shifts by a mean 0.01 eV (0.7%). Like atoms' core levels in the perfect cells differ by up to 0.04 eV, and mostly by under 0.01, so a shift of under 0.1 eV means little. Searching 61 defects again, with three times the random moves, found a lower state at 7 of their 183 stable charges (4%).", "lines": [{"line": "O 1s", "atom": "O1", "which": "the O whose bonds the defect changes most, or one of several such, which is on or near a site of its own, 2.2 Å from the nearest part of the defect", "neighbours_in_r²SCAN": "2 Zr at 1.93 to 2.02 Å", "Bader_charge_in_r²SCAN_e": -1.2, "against": "the line of O on the same kind of site in the perfect crystal", "shift_eV": {"r²SCAN": -1.48, "HSE06": -1.56, "PBEsol": -1.44}, "shift_from_the_mean_line_of_all_its_sites_eV": {"r²SCAN": -1.71, "HSE06": -1.81, "PBEsol": -1.66}, "agreement_between_methods": "The three methods agree on the sign. They span 0.12 eV, or 8% of their mean size.", "parts_in_r²SCAN_eV": {"initial_state": -1.35, "screening": -0.13}, "alignment_and_images_included_in_r²SCAN_eV": -0.81, "reference_sites_in_r²SCAN": [{"share": 0.5, "neighbours": "4 Zr at 2.15 to 2.27 Å", "Bader_charge_e": -1.36, "shift_from_the_mean_eV": 0.22}, {"is_this_atom's": true, "share": 0.5, "neighbours": "3 Zr at 2.05 to 2.16 Å", "Bader_charge_e": -1.3, "shift_from_the_mean_eV": -0.22}]}, {"line": "Zr 3d", "atom": "Zr8", "which": "of the Zr at and around the defect, the one with the largest initial-state shift, which is on or near a site of its own, 3.2 Å from the nearest part of the defect", "neighbours_in_r²SCAN": "7 O at 1.95 to 2.41 Å", "Bader_charge_in_r²SCAN_e": 2.62, "against": "the line of Zr in the perfect crystal", "shift_eV": {"r²SCAN": -1.02, "HSE06": -1.07, "PBEsol": -0.99}, "agreement_between_methods": "The three methods agree on the sign. They span 0.08 eV, or 8% of their mean size.", "parts_in_r²SCAN_eV": {"initial_state": -1.02, "screening": 0.0}, "alignment_and_images_included_in_r²SCAN_eV": -0.79, "reference_sites_in_r²SCAN": [{"neighbours": "7 O at 2.05 to 2.27 Å", "Bader_charge_e": 2.66}]}], "structure_in_r²SCAN": {"shape": "A 7-fold site of Zr is empty.", "largest_force_eV_per_Å": 0.02, "triplet_above_the_closed_shell_at_this_structure_and_k_point_eV": 4.16, "nearest_and_most_shifted_atoms": {"columns": "atom, x, y and z (Å from the defect's middle), Bader charge (e), and initial-state shift (eV; O 1s and Zr 3d) from its own site in the perfect crystal, or for one of the defect's own atoms from its reference", "rows": ["O1 -1.162 -1.676 0.699 -1.20 -1.35", "O2 -1.870 1.124 -0.286 -1.20 -1.32", "O3 0.745 1.603 1.565 -1.28 -1.26", "O4 -0.701 -0.631 -2.211 -1.23 -1.21", "O5 1.227 1.700 -1.279 -1.28 -1.11", "O6 1.788 -1.250 -1.150 -1.30 -1.32", "O7 1.305 -1.168 1.780 -1.30 -1.28", "Zr8 -2.333 0.427 -2.097 +2.62 -1.02", "Zr9 -0.435 -2.109 2.529 +2.63 -0.89", "Zr10 2.165 -2.519 0.403 +2.65 -0.77", "Zr11 2.184 2.551 0.426 +2.65 -0.76", "Zr12 2.593 0.416 -2.160 +2.66 -0.76", "Zr13 0.460 -2.142 -2.609 +2.62 -0.95", "Zr14 1.780 0.423 3.017 +2.64 -0.77", "O15 3.455 1.082 -0.288 -1.30 -0.69", "O16 -1.627 -0.626 3.344 -1.31 -0.59"]}, "primitive_cell_Å": ["5.1534 0.0000 -0.0098", "0.0000 5.2249 0.0000", "-0.8617 0.0000 5.2606"], "supercell_matrix": [[-1, -2, -1], [1, -2, 1], [-2, 1, 1]], "nearest_image_Å": 12.5}, "run_times": ["r²SCAN relaxation in VASP, with core levels and a triplet's single point (143 atoms): 3,089 s on 16 vCPUs (AMD EPYC).", "r²SCAN relaxation of the perfect cell in VASP, with core levels and Bader charges (144 atoms): 405 s on 16 vCPUs (AMD EPYC).", "r²SCAN single point in VASP, and its Bader charges in critic2, 2 runs (143 to 144 atoms): 175 to 312 s each on 16 vCPUs (AMD EPYC, Intel Xeon).", "r²SCAN single points without a core hole and with each, in VASP, from a semilocal warm-up, 3 runs (143 to 144 atoms): 577 to 1,203 s each on 16 vCPUs (AMD EPYC).", "HSE06 single point without a core hole, in VASP, from a semilocal warm-up, 2 runs (143 to 144 atoms): 800 to 1,351 s each on 16 vCPUs (AMD EPYC).", "HSE06 single point with a core hole, in VASP, from a semilocal warm-up, 5 runs (143 to 144 atoms): 598 to 1,487 s each on 16 vCPUs (AMD EPYC, Intel Xeon).", "PBEsol single points without a core hole and with each, in VASP, from a semilocal warm-up, 3 runs (143 to 144 atoms): 239 to 605 s each on 16 vCPUs (AMD EPYC).", "PBEsol single point without a core hole, in VASP, from a semilocal warm-up (144 atoms): 140 s on 16 vCPUs (AMD EPYC)."]}